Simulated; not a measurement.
{"formula": "Ag3PSe4", "space_group": "P-43n", "property": "relaxed structure and formation energy", "method": {"name": "r²SCAN", "program": "dft", "known_error": "On compounds other than oxides and halides in our tests, it missed measured formation enthalpies by 0.06 eV per atom and volumes by 1.6% on average. Its competing phases and elements may have used one too. Put on one zero, their energies agreed within 0.13 meV per atom in nine of ten, but about one magnetic run in fifty ended in another state."}, "notes": ["A learned potential took the relaxation's first steps, and DFT finished it. No distortion of lower symmetry was looked for, except any that an order of spins or orbitals brings, so the crystal may be unstable against one.", "The hull is built from a list of measured and predicted phases of these elements, in the same method. Most of those were relaxed by a learned potential and then loosely by DFT, which in a few left the potential's cell as it was.", "In our tests the cohesive energies of 22 transition metals missed by 0.4 eV per atom on average, and a compound carries its elements' errors in proportion.", "The formation energy is relative to fcc Ag, black P (measured enthalpies usually start from red P or else from white P, which lies higher) and trigonal Se.", "r²SCAN puts Cu's and Ag's filled d levels too high, so such a compound's gap is typically 0.6 to 1.1 eV too narrow, and can close."], "caution": "Some of these results are doubtful; see the notes after them.", "structure": {"cell": {"a": 7.259}, "sites": [["Ag", "6c", 0.25, 0.5, 0], ["P", "2a", 0, 0, 0], ["Se", "8e", 0.1773, 0.1773, 0.1773]], "relaxed_in": "r²SCAN", "before_relaxation": {"source": "a calculated one from the Open Quantum Materials Database", "space_group": "P-43n", "cell": {"a": 7.317}, "sites": [["Ag", "6c", 0.25, 0.5, 0], ["P", "2a", 0, 0, 0], ["Se", "8e", 0.1782, 0.1782, 0.1782]]}}, "values": {"formation_energy_eV_per_atom": -0.132, "energy_above_hull_meV_per_atom": 31, "cohesive_energy_eV_per_atom": 2.9, "band_gap_eV": 0.41, "gap_is_direct": true, "least_direct_gap_eV": 0.41, "density_g_per_cm3": 5.82, "volume_Å3_per_atom": 23.9, "magnetic_order": "none", "dimensions_of_bonding": 3, "is_polar": false, "nearest_neighbours_Å": {"P–Se": 2.23, "Ag–Se": 2.72}, "neighbours": {"Ag": "4 Se at 2.72 Å [AgSe₄, with angles of 92 and 158°]", "P": "4 Se at 2.23 Å", "Se": "1 P at 2.23 Å and 3 Ag at 2.72 Å"}, "shortest_distances_of_other_pairs_Å": {"Ag–Ag": 3.63}, "lowest_mixture_of_other_formulas": [{"formula": "Ag2PSe3", "space_group": "P2_12_12_1", "share_of_atoms": 0.643, "formation_energy_eV_per_atom": -0.174, "structure_is_from": "the Materials Project"}, {"formula": "Ag7PSe6", "space_group": "P2_13", "share_of_atoms": 0.25, "formation_energy_eV_per_atom": -0.167, "structure_is_from": "the Materials Project"}, {"formula": "AgSe2", "space_group": "Pnnm", "share_of_atoms": 0.107, "formation_energy_eV_per_atom": -0.088, "structure_is_by_analogy": true}], "energy_above_that_mixture_meV_per_atom": 31}, "notes_on_the_results": {"notes": ["With a gap as narrow as this crystal's, r²SCAN can put the wrong valley lowest, as it does in Ge.", "Through its 4 Se, Ag shares corners with 8 Ag (Ag–Se–Ag 109°) and 4 P. Through its 4 Se, P shares corners with 12 Ag.", "Another structure of this formula, one from the Materials Project in space group Pmn2_1, lies 28 meV per atom below the crystal. That structure has a formation energy of −0.161 eV per atom and 24.4 Å³ per atom, and is listed with 16 atoms in its primitive cell. On its own mesh of k-points, that structure's gap is 0.8 eV in r²SCAN (a full calculation, which looks between those k-points, may find it up to 1 eV narrower, or closed). The Materials Project or the COD lists a sample in that space group.", "No moments survive from a start with parallel spins.", "The band gap is direct, at Γ."]}, "run_times": {"relaxation_and_ground_state": ["The learned potential PET-MAD, first guess at the structure, which DFT may not use (16 atoms): 14 s on 4 vCPUs (AMD EPYC).", "r²SCAN single point, 3 runs (16 atoms): from 19 s (32 k-points, spin-polarised) to 24 s (128 k-points) on 4 vCPUs (AMD EPYC), summing to 63 s.", "r²SCAN relaxation (16 atoms, 54 k-points, 4 steps): 23 s on 4 vCPUs (AMD EPYC).", "r²SCAN single point with band energies, 2 runs (16 atoms, 54 k-points, bands at 36 k-points): 13 to 16 s each on 16 vCPUs (AMD EPYC).", "r²SCAN single point with band energies (16 atoms, 54 k-points, bands at 2 k-points): 16 s on 4 vCPUs (AMD EPYC).", "Together these used 15 vCPU-minutes."]}}